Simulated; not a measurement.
{"formula": "CaSnO2S", "space_group": "P4mm", "property": "Mössbauer parameters", "of": {"nucleus": "119Sn"}, "method": {"name": "r²SCAN", "program": "dft", "known_error": "In our tests its isomer shifts missed 27 measured ones by 0.12 mm/s on average, and its splittings were typically a quarter off, and too large for tin(II)."}, "notes": ["The parameters are for atoms at rest. Velocities are for the γ ray of 23.87 keV. The splitting has the sign of eQVzz, for the excited level's tabulated quadrupole moment Q of −132 mb (Stone, IAEA, INDC(NDS)-0833, 2021).", "The isomer shift is against CaSnO₃ or SnO₂, from the density at the nucleus by a straight line that is fitted to the measured shifts of 27 sites. How well it ranks similar crystals hasn't been tested.", "Spin–orbit coupling is left out, which can move the gradients at and beside Sn. In our tests it moved some heavy elements' by next to nothing, and Bi's in Bi₂Se₃ by over half.", "The remaining notes are on the crystal's structure and ground state.", "The gap in r²SCAN is typically 20 to 30% too narrow, by our tests."], "values": {"sites": {"Sn": {"isomer_shift_mm_per_s": 0.51, "quadrupole_splitting_mm_per_s": 0.03, "Vzz_1e21_V_per_m2": -0.37, "asymmetry": 0, "Vzz_axis": "along c"}}}, "structure": {"cell": {"a": 3.842, "c": 5.791}, "sites": [["Ca", "1a", 0, 0, 0], ["Sn", "1b", 0.5, 0.5, 0.3708], ["O", "2c", 0.5, 0, 0.2438], ["S", "1b", 0.5, 0.5, 0.7784]], "relaxed_in": "r²SCAN", "starting_structure": "a calculated one from the Open Quantum Materials Database"}, "ground_state": {"method": "r²SCAN", "program": "dft", "energy_above_hull_meV_per_atom": 22, "magnetic_order": "none"}, "notes_on_the_results": {"notes": ["By Löwdin's projections, Sn's valence shell holds 0.91 s and 1.58 p electrons, of which the p orbital along the axis of Vzz holds 0.58 electrons, and the two across it 0.50 each on average. These counts move charge from anions to cations, so they compare only between sites with like neighbours, and to about 0.03 electron. In our tests an imbalance of under 0.2 electron followed the gradient poorly. In a few test crystals an s electron was worth about +3.6 mm/s of shift, and a p electron −0.4."]}, "run_times": {"this_property": ["r²SCAN single point with electric field gradients (5 atoms, 490 k-points): 6 s on 4 vCPUs (AMD EPYC).", "r²SCAN single point (5 atoms, 490 k-points): 9 s on 4 vCPUs (AMD EPYC).", "Together these used 60 vCPU-seconds."]}}